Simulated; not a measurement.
{"subject": "Diffusion of one S adatom on Nb(100)", "series": ["Adatoms on Nb(100), in which the adatom changes", "S adatoms on metals' bcc (100) faces, in which the substrate's metal changes"], "substrate": "The cell has Nb₉₆ and one adatom, in 13.17 × 13.17 Å at 90°, and is 23.7 Å high. It was cut from the bcc crystal (a = 3.294 Å in r²SCAN+rVV10), and its lowest 32 atoms are held. The clean slab was relaxed in each semilocal method, also from one random shake, which found nothing lower by over 0.02 eV. No other reconstruction was tried, whatever the real face does.", "method": {"r²SCAN+rVV10": "Plane-wave PAW in the DFT code, with a cutoff of 450 eV (the middle of a smooth one), 3 × 3 k-points centred on Γ, Gaussian smearing of 0.15 eV extrapolated to zero, and a dipole correction. Sites and saddles were run without spin, unless a test of each found a lower magnetic state. Each site and saddle is converged to 0.03 eV/Å on DFT's own forces, and each saddle's DFT curvature along its path is negative or nearly zero, unless a doubt says otherwise. Forces had an SCF tolerance of 1e-6 eV an atom, which is looser than the default. Each energy had the default, and the program's search for lower electronic states.", "PBEsol": "Converged in the same way at its own lattice constant (-0.7%), with a cutoff of 420 eV. Its points began at r²SCAN+rVV10's, and it had no search of its own for other sites or paths.", "RPBE": "Converged in the same way at its own lattice constant (+1.1%), with a cutoff of 420 eV. Its points began at r²SCAN+rVV10's, and it had no search of its own for other sites or paths.", "search": "The learned potential PET-MAD-S v1.6.0 and then PET-OMat-S v1.0.0, corrected to this case's 15 r²SCAN+rVV10 points, proposed the structures. From 5 unlike places it found 3 sites and traced 2 paths between sites. Exchange with the surface's atoms isn't covered. Every energy here is DFT's, but which sites a saddle joins, and the stability of each point in other directions, rest on that corrected potential.", "left_out": "The energies have no zero-point or thermal part, and no spin–orbit coupling. The cell is neutral, and the surface has no defects but those named."}, "known_errors": ["Against 87 measured barriers on flat faces, mostly of metals, r²SCAN+rVV10's median error is 26% (0.08 eV), more often too high than too low, which misses our mark of 20%. Between cases that share an adatom or a substrate and differ by over 0.1 eV, it has the right order in 169 of 186 pairs, with a mean error of 47% of the mean difference. The measurements have errors too, and those of different laboratories sometimes differ severalfold. On the 67 that all three have, the median errors are 25% in r²SCAN+rVV10, 26% in PBEsol and 19% in RPBE.", "Against 26 measured adsorption energies of metal atoms, nearly all on metals, r²SCAN+rVV10's median error is 26% (0.53 eV; always guessing the measured median gives 15%), and it binds too strongly in 21. That misses our mark of 10%.", "A harder search from other starts, begun on another potential, was made for 24 random cases of this sort. It changed none of 31 barriers by over 0.03 eV, and 2 more had a value in only one of the searches. Rearranged structures are only met by chance, and it met one over 0.1 eV below the usual search's lowest in 1 of those cases. In one its lowest site was 1.6 eV (20%) higher.", "In 15 random cases on flat metals, two more layers with a finer k-mesh and more vacuum changed barriers by a mean of 0.01 eV (2% of their mean size) and at most 0.03 eV, and adsorption energies by a mean of 0.04 eV (1% or less of their mean size) and at most 0.14 eV. In 1 case the larger cell gave no barrier. In one more the two cells' lowest sites were unlike structures, 2.8 eV apart.", "In 11 random cases on flat metals, a wider cell changed barriers by a mean of 0.01 eV (3% of their mean size) and at most 0.07 eV, and adsorption energies by a mean of 0.04 eV (1% of their mean size) and at most 0.11 eV. In one more the two cells' lowest sites were unlike structures, 1.1 eV apart."], "meanings": "An adsorption energy is from the clean slab and the free atom, and is negative where the atom binds. A barrier for hopping is the highest saddle on the lowest route that was found from the adatom's lowest site to a copy of it, less that site's energy. A structure counts as rearranged, and not as a site, if an atom of the slab has left its place, or if the adatom lies over 2 Å below where it would touch the slab from above (by covalent radii).", "energies_eV": {"barrier for hopping, in the easiest direction": {"r²SCAN+rVV10": 1.485, "PBEsol": 1.517, "RPBE": 1.19}, "adsorption energy": {"r²SCAN+rVV10": -7.576, "PBEsol": -7.705, "RPBE": -6.676}}, "agreement_between_methods": ["The barrier for hopping spans 0.327 eV among these 3 methods, or 23% of their mean size.", "The adsorption energy spans 1.029 eV among these 3 methods, or 14% of their mean size.", "They agree on the sign of each energy that more than one of them gives."], "rates_per_second": {"about": "At 25, 100, 250 and 400 °C, for crossing one copy of that saddle from the site that its barrier counts from, by transition-state theory with no tunnelling or recrossing. Every method takes r²SCAN+rVV10's prefactors, which treat the adatom alone, on a held slab, as a quantum harmonic oscillator. The prefactors haven't been checked against measurements, and an error of 0.1 eV in a barrier changes a rate 49-fold at 25 °C and 5.6-fold at 400 °C.", "hopping, in the easiest direction": {"prefactor": "7.8e12, 7.7e12, 7.6e12, 7.5e12 (from vibrations of 7.5, 7.5 and 7.9 THz at the site, and 6.1 and 9.7 THz across the saddle)", "r²SCAN+rVV10": "6.2e-13, 6.8e-8, 3.7e-2, 5.7e1", "PBEsol": "1.8e-13, 2.5e-8, 1.8e-2, 3.3e1", "RPBE": "6.0e-8, 6.5e-4, 2.6e1, 9.3e3", "fastest_over_slowest": "3.4e5, 2.6e4, 1.4e3, 2.8e2"}}, "routes_in_r²SCAN+rVV10": {"barrier for hopping, in the easiest direction": "Routes of this height span the whole plane. On the corrected potential one of them has 1 move, of 3.3 Å, and advances by (-3.3, 0.0) Å."}, "sites_and_saddles_in_r²SCAN+rVV10": {"lowest site": {"place": "a fourfold hollow", "nearest_neighbours_A": "4 Nb at 2.55, 1 Nb at 2.64", "height_over_the_clean_slab's_outermost_atom_A": 1.15, "most_displaced_atom_of_the_slab": "Nb, by 0.08 Å", "adatom's_Bader_charge_e": -1.27, "adatom's_Hirshfeld_moment_muB": 0.0, "change_in_the_work_function_eV": 0.02, "atoms_around_the_adatom_A": "S 0.00 0.00 0.00; Nb -1.64 -1.64 -1.07; Nb -1.64 1.64 -1.07; Nb 1.63 -1.64 -1.07; Nb 1.63 1.64 -1.07; Nb 0.00 0.00 -2.64; Nb 3.29 0.00 -2.58; Nb 0.00 -3.29 -2.58; Nb 0.00 3.29 -2.58; Nb -3.29 0.00 -2.58"}, "saddle of the hop": {"energy_over_the_lowest_site_eV": 1.485, "place": "0.2 Å from a bridge", "nearest_neighbours_A": "2 Nb at 2.40", "height_over_the_clean_slab's_outermost_atom_A": 2.09, "most_displaced_atom_of_the_slab": "Nb, by 0.27 Å", "adatom's_Bader_charge_e": -1.05, "adatom's_Hirshfeld_moment_muB": 0.0, "change_in_the_work_function_eV": 0.2, "adatom's_rough_share_of_the_motion_along_the_path": 0.97, "atoms_around_the_adatom_A": "S 0.00 0.00 0.00; Nb 1.51 -0.21 -1.86; Nb -1.51 -0.21 -1.86; Nb 0.00 1.40 -3.57; Nb 1.61 3.00 -2.09; Nb -1.62 2.99 -2.09; Nb 0.00 -1.86 -3.55"}}, "clean_surface": {"work_function_eV": {"r²SCAN+rVV10": 3.64, "PBEsol": 3.66, "RPBE": 3.39}, "top_layer's_d_band_centre_from_the_Fermi_level_eV": {"r²SCAN+rVV10": {"Nb": 0.66}}}, "free_atom": {"moment_muB": {"r²SCAN+rVV10": 2.0, "PBEsol": 2.0, "RPBE": 2.0}}, "run_times": ["r²SCAN+rVV10 relaxation of a bulk metal in the DFT code (1 atoms): 10 s on 8 vCPUs (AMD EPYC).", "r²SCAN+rVV10 relaxation of a clean slab (96 atoms): 1,505 s on 16 vCPUs (AMD EPYC).", "search for sites and paths on the learned potential PET-MAD-S v1.6.0 (97 atoms): 94 s on 8 vCPUs (Intel Xeon).", "r²SCAN+rVV10 single points that steer the search in the DFT code, 2 runs (97 atoms): 16 to 17 s each on one H100.", "search for sites and paths on the learned potential PET-OMat-S v1.0.0, corrected to the DFT points so far, 3 runs (97 atoms): 115 to 238 s each on 8 vCPUs (AMD EPYC, Intel Xeon).", "r²SCAN+rVV10 points that settle a minimum, and its search for lower states, in the DFT code (97 atoms): 79 s on one H100.", "r²SCAN+rVV10 points that settle a saddle, and its search for lower states, in the DFT code (97 atoms): 149 s on one H100.", "r²SCAN+rVV10 single point of a clean slab, with the search for lower states, in the DFT code (96 atoms): 2,869 s on 16 vCPUs (Intel Xeon).", "r²SCAN+rVV10 states of a free atom in the DFT code (1 atoms): 236 s on 8 vCPUs (AMD EPYC).", "r²SCAN+rVV10 single points for the adatom's vibrations in the DFT code, 2 runs (97 atoms): 29 to 38 s each on one H100.", "PBEsol relaxation of a bulk metal in the DFT code (1 atoms): 8 s on 8 vCPUs (AMD EPYC).", "PBEsol relaxation of a clean slab, 2 runs (96 atoms): 76 to 498 s each on 16 vCPUs (Intel Xeon).", "PBEsol single point of a clean slab, with the search for lower states, in the DFT code (96 atoms): 527 s on 16 vCPUs (Intel Xeon).", "PBEsol states of a free atom in the DFT code (1 atoms): 37 s on 8 vCPUs (AMD EPYC).", "PBEsol points that settle a minimum, and its search for lower states, in the DFT code (97 atoms): 28 s on one H100.", "PBEsol points that settle a saddle, and its search for lower states, in the DFT code (97 atoms): 69 s on one H100.", "RPBE relaxation of a bulk metal in the DFT code (1 atoms): 8 s on 8 vCPUs (AMD EPYC).", "RPBE relaxation of a clean slab, 2 runs (96 atoms): 34 to 669 s each on 16 vCPUs (AMD EPYC).", "RPBE single point of a clean slab, with the search for lower states, in the DFT code (96 atoms): 440 s on 16 vCPUs (AMD EPYC).", "RPBE states of a free atom in the DFT code (1 atoms): 31 s on 8 vCPUs (AMD EPYC).", "RPBE points that settle a minimum, and its search for lower states, in the DFT code (97 atoms): 31 s on one H100.", "RPBE points that settle a saddle, and its search for lower states, in the DFT code (97 atoms): 70 s on one H100."]}